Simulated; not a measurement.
{"formula": "K3PdH3", "space_group": "P4_2/mnm", "property": "effective masses", "method": {"name": "r²SCAN without spin–orbit coupling or phonons, as the bare bands' conductivity masses, averaged over each edge's carriers at 300 K", "program": "The DFT code and BoltzTraP2 26.3.1", "known_error": "We have no test on bands as narrow as its holes', whose masses depend strongly on the functional, and whose real carriers often hop as small polarons, while in our tests the electrons' masses of 12 semiconductors were 8% off HSE06's."}, "notes": ["A carrier's mass is the harmonic mean over directions.", "The distance to the next band is the least at one k-point, among the states within 0.1 eV of the edge.", "A density-of-states mass gives the effective density of states at 300 K, and can lie under the conductivity mass where a band isn't parabolic.", "Values are capped at 50 mₑ. A heavier mass is only rough, and the interpolation's noise can make it far too light.", "Coordinates of k are in the reciprocal axes of the conventional cell.", "The remaining notes are on the crystal's structure and ground state.", "The gap in r²SCAN is typically 20 to 30% too narrow, by our tests."], "caution": "Some of these results are doubtful; see the notes after them.", "values": {"electron_mass_mₑ": 0.71, "electron_masses_by_direction_mₑ": {"in the ab plane": 1.5, "along c": 0.34}, "electron_density_of_states_mass_mₑ": 0.88, "effective_density_of_conduction_states_at_300_K_per_cm3": 2.1e+19, "conduction_bottom_at": "Γ", "distance_to_the_next_conduction_band_eV": 0.11, "hole_mass_mₑ": "over 50", "hole_masses_by_direction_mₑ": {"in the ab plane": "over 50", "along c": "over 50"}, "hole_density_of_states_mass_mₑ": 18, "effective_density_of_valence_states_at_300_K_per_cm3": 1.9e+21, "valence_top_at": "near k = (0, 0, 0.44)", "distance_to_the_next_valence_band_eV": 0.0}, "structure": {"cell": {"a": 10.744, "c": 10.26}, "sites": [["K", "4f", 0.2063, 0.2063, 0], ["K", "4g", 0.2045, 0.7955, 0], ["K", "16k", -0.0042, 0.2502, 0.2899], ["Pd", "2a", 0, 0, 0], ["Pd", "2b", 0, 0, 0.5], ["Pd", "4c", 0, 0.5, 0], ["H", "4e", 0, 0, 0.1636], ["H", "4f", 0.3897, 0.3897, 0], ["H", "8i", -0.0005, 0.3451, 0], ["H", "8j", 0.245, 0.245, 0.2553]], "relaxed_in": "r²SCAN", "starting_structure": "a measured one, of the deuterated compound, from the Crystallography Open Database"}, "ground_state": {"method": "r²SCAN", "program": "dft", "energy_above_hull_meV_per_atom": 12, "magnetic_order": "none"}, "notes_on_the_results": {"notes": ["Holes, whose edge lies at a point near k = (0, 0, 0.44): 250 mₑ in the ab plane and 58 along c, with a harmonic mean of 120. Their density-of-states mass, with all bands and valleys, is 18.0 mₑ. At the edge's own wavevector, the next band lies 0.01 eV lower. Among the states within 0.1 eV of the edge, that vertical distance falls to zero.", "HSE06 puts the valence top at Γ, so the holes' masses may differ from these."]}, "run_times": {"this_property": ["r²SCAN single point with band energies, 7 runs (56 atoms, 3×3×3 k-mesh): from 13 s (bands at 1 k-point) to 2.8 min (bands at 320 k-points) on 16 vCPUs (AMD EPYC), summing to 9.8 min.", "BoltzTraP2, band interpolation and Boltzmann transport (56 atoms, 18 bands, 324 irreducible k-points): 6 s on 4 vCPUs (AMD EPYC).", "Together these used 2.6 vCPU-hours."]}}